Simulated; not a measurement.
{"formula": "Pb3V2O8", "space_group": "R-3m", "property": "lattice thermal conductivity", "of": {"temperature_K": 300}, "method": {"name": "harmonic phonons by finite displacements in r²SCAN", "program": "Our DFT code for the forces and phonopy 4.13 for the interpolation, with our own scripts for the force constants and sums", "known_error": "In our tests of r²SCAN, 11 of 136 crystals with a measured structure had an imaginary mode, and in 7 crystals whose lowest mode was at 20i to 73i cm⁻¹, VASP's lay within 9 cm⁻¹ of it."}, "notes": ["Wavevectors q are in the reciprocal axes of the conventional cell.", "The vibrations are calculated without spin–orbit coupling, which can shift them with such heavy atoms.", "The remaining notes are on the crystal's structure and ground state.", "A real form can lie above another if it is made at high pressure or temperature. DFT can also misrank two forms, as r²SCAN puts rutile above anatase, and hcp Co above bcc.", "In our tests on thirteen oxides of pentavalent V, the gap in r²SCAN was from 13% narrower than the measured one to 30% wider, and more often wider.", "With spin–orbit coupling a gap in r²SCAN is usually too narrow, so it needn't be nearer the real one than the gap without."], "caution": "Some of these results are doubtful; see the notes after them.", "structure": {"cell": {"a": 5.7, "c": 20.129}, "sites": [["Pb", "3a", 0, 0, 0], ["Pb", "6c", 0, 0, 0.2015], ["V", "6c", 0, 0, 0.4047], ["O", "6c", 0, 0, 0.3208], ["O", "18h", 0.1643, 0.8357, 0.5669]], "relaxed_in": "r²SCAN", "starting_structure": "a calculated one from the Materials Project"}, "values": {"conductivity_W_per_m_K": null}, "ground_state": {"method": "r²SCAN", "program": "our DFT code", "energy_above_hull_meV_per_atom": 22, "magnetic_order": "none"}, "notes_on_the_results": {"notes": ["No conductivity was calculated, since the Boltzmann equation needs every phonon to be real.", "There are imaginary modes at 4 of the 4 wavevectors that were calculated. The lowest calculated mode is 87i cm⁻¹ at q = (0, 0, 3/2). It has 100% of its kinetic energy on O, and moves the atoms mostly perpendicular to c. O moves furthest. So the crystal would distort at 0 K, unless zero-point motion prevents it. Heat can make such a structure stable, which harmonic phonons can't show.", "The remaining notes are on the crystal's structure and ground state.", "The crystal lies 22 meV per atom above another structure of this formula, one from the Materials Project in space group P2_1/c."]}, "run_times": {"this_property": ["Our DFT code, r²SCAN single point, 13 runs (13 atoms, 128 k-points): 22 to 63 s each on 4 vCPUs (Intel Xeon), summing to 10 min.", "Our DFT code, r²SCAN single point, 32 runs (26 atoms, 64 k-points): 16 to 66 s each on 16 vCPUs, summing to 13 min.", "Our DFT code, r²SCAN DFPT permittivity and Born charges with their ground state (13 atoms, 4×4×4 k-mesh, further k-points of its own for the field's response): 17 s on 4 vCPUs (AMD EPYC 9R45).", "phonopy, phonon spectrum and thermal properties from given force constants (13 atoms): 4 s on 4 vCPUs (AMD EPYC).", "phonopy, phonon density of states from given force constants (13 atoms): 2 s on 4 vCPUs (AMD EPYC).", "Together these used 4.2 vCPU-hours."]}}